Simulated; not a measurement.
{"formula": "Sc8Ni2Ag", "space_group": "C2/m", "property": "plasma frequency and Fermi velocity", "method": {"name": "r²SCAN", "program": "The DFT code and BoltzTraP2 26.3.1", "known_error": "In our tests on 28 metals, its plasma frequencies missed the measured ones by 13% in the median and were mostly too high, most of all in the magnets Fe and FeSn, at 1.7 and 2.6 times the measured."}, "notes": ["BoltzTraP2 interpolated the bands from 931 irreducible k-points. The sums over the Fermi surface are at 300 K, without spin–orbit coupling. The plasma frequency is Drude's, unscreened. All electrons are taken to have one mean free path λ, which isn't calculated. Correlations that make electrons heavier are left out.", "These are the figures of the magnetic order that is given, and can change much with that order.", "The remaining notes are on the crystal's structure and ground state.", "r²SCAN can give a metal moments that are too large, or that the real one lacks, and can choose the wrong order."], "structure": {"cell": {"a": 16.362, "b": 3.323, "c": 8.684, "beta": 101.3}, "sites": [["Sc", "4i", 0.1597, 0, 0.5083], ["Sc", "4i", 0.1776, 0, 0.8842], ["Sc", "4i", 0.366, 0, 0.821], ["Sc", "4i", 0.4719, 0, 0.3134], ["Ni", "4i", 0.2563, 0, 0.276], ["Ag", "2a", 0, 0, 0]], "relaxed_in": "r²SCAN", "starting_structure": "a calculated one from the Alexandria database"}, "values": {"plasma_frequency_eV": 1.75, "rms_fermi_velocity_1e5_m_per_s": 1.8, "resistivity_times_mean_free_path_1e-16_ohm_m2": 32.0, "lowest_plasma_frequency_eV": 0.9, "highest_plasma_frequency_eV": 2.54, "resistivity_times_mean_free_path_along_best_axis_1e-16_ohm_m2": 16.7, "resistivity_times_mean_free_path_along_worst_axis_1e-16_ohm_m2": 85.5}, "ground_state": {"method": "r²SCAN", "program": "dft", "energy_above_hull_meV_per_atom": 83, "magnetic_order": "antiferromagnetic"}, "notes_on_the_results": {"notes": ["The plasma frequency is 2.54 eV along b, 1.40 at 10° from [101] and 0.90 at 25° from [10−1], with a root mean square of 1.75. On their own k-mesh, these sums have 0.77 states per eV and atom at the Fermi level.", "The resistivity times λ is 16.7 × 10⁻¹⁶ Ω m² along b, 45.1 at 8° from [101] and 85.5 at 26° from [10−1], with a harmonic mean of 32.0."]}, "run_times": {"this_property": ["r²SCAN single point with band energies, 10 runs (22 atoms, 240 k-points, spin-polarised): from 3.4 min (bands at 56 k-points) to 8.0 min (bands at 320 k-points) on 16 vCPUs (Intel Xeon), summing to 59 min.", "BoltzTraP2, band interpolation and Boltzmann transport, 4 runs (22 atoms, 36 bands): from 6 s (56 irreducible k-points) to 13 s (931 irreducible k-points) on 4 vCPUs (AMD EPYC), summing to 34 s.", "Together these used 16 vCPU-hours."]}}